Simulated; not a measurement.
{"case": "Se in place of Si at the interface of SiO₂ on Si(001), graded model", "method": "The results below are calculated by density functional theory, and not measured. Each follows the name of its functional. The learned potential PET-MAD relaxed 279 starting structures. From its lowest, undistorted sites and displacements of the best, r²SCAN in our DFT code (PAW, 500 eV, Gaussian smearing of 0.1 eV) relaxed 40 to 0.02 eV/Å on a shifted 3×3 k-mesh, and gave the listed sites' values on 6×6. The slab has a dipole correction. Its two ends are held, at the distance that PET-MAD's relaxation or else the clean cell gave, unless r²SCAN's stress across it was over 0.3 GPa and so reset that. HSE06, also in our DFT code, ran on the whole cell at r²SCAN's structures. Its value is its difference from r²SCAN on 3×3, added to r²SCAN's. Taking that on 2×2 instead moves the energies and shifts that are given by up to 0.01 eV. For the lower density, only each region's lowest site, and any undistorted rival of a distorted one, were relaxed again by r²SCAN in a wider cell, with spin where they had it and values on 2×2. The meshes leave a change of under about 0.03 eV between the densities unresolved. A site has spin only where a moment is given. Nothing has spin–orbit coupling.", "check_against_measurements": "This method failed its check against measurements: at Si/SiO₂, r²SCAN missed six segregation energies from silicon's interior by 0.46 eV (root mean square), binding all five donors and acceptors 0.4 to 0.5 eV too weakly, and HSE06 did no better. Four energies that involve the oxide's interior put the dopant 2.5 to 4.6 eV too high there, and five potential steps missed measured changes in the band offset, mostly at unknown densities of dopant, by 1.06 eV, against 0.64 eV for guessing no change. No measurement tested the offsets themselves, which site is lowest, or any interface but SiO₂ on Si and on SiC.", "numerical_checks": "In 13 cases at insulators, r²SCAN single points in VASP came within 0.06 eV of our DFT code's for one segregation energy each and any shift, and a finer k-mesh moved those by up to 0.03 eV. A longer search found one lower site for that energy, of N by 0.18 eV, and a form of Se in Si that only a dense sheet can take.", "limits": "This is one ordered interface at 0 K, with one dopant atom in each cell. It has no steps, dislocations, vacancies, clusters or second phases, which can dominate a real sample, and nothing tests whether so much of the dopant would dissolve.", "interface": "Calculated figures here are r²SCAN's, unless another method is named. The slab has 30 Å of Si(001), at r²SCAN's lattice constant (a = 5.444 Å), under 15 Å of SiO₂. The oxide is one small network of SiO₄ tetrahedra, of about 2.1 g/cm³ on average, which stands in for the glass but repeats with the cell. The middle of its widest cage is about 3.1 Å from the nearest atom. No bond dangles, and hydrogen closes both outer faces. The cell has four Si atoms that bond both to O and to the semiconductor, with which they are counted. They lie over 2.4 Å of height, and of them one has one O neighbour, two have two O neighbours and one has three O neighbours. One O atom bridges two of them. It is from 256 networks that were annealed by switching bonds under a model of springs. Of the denser ones with this bonding, the learned potential PET-MAD picked and annealed four of low energy, and r²SCAN's energies chose among those. A real interface has many local structures, and this is only one. It was relaxed in r²SCAN with its top free, and its outer atoms at both ends are held from then on. Two dozen coolings of 3 ps with PET-MAD, which began at 700 to 1900 K, all returned to it.", "definitions": "The segregation energy is that of the cell with Se on the lowest site found at the interface, less that with it on the lowest found in one side's interior, both in place of Si. It is negative where the dopant prefers the interface, which reaches from about 4.2 Å under the boundary to 3.5 Å over it. The boundary is the height at which Si, below, meets SiO₂. The energies in sites count from that lowest site at the interface. Every cell is neutral and has one dopant, so in an interior too the dopants form a sheet. Its carriers can pass to the other side, 1 to 2 nm away, so that reference isn't a bulk crystal's at a set Fermi level. The shift, or potential step, is the rise that the dopant gives to the bands of SiO₂ against those of Si, from the electrostatic potential at each side's deep atoms. Se was also tried in place of O or as an interstitial, with DFT only where the potential put that near the lowest. Sites that replace different atoms are compared at the chemical potentials that the crystals Si and SiO₂ set, which is the oxygen-poor limit, with silica or germania in the quartz form.", "warnings": ["Some of these results are doubtful; see the notes after them."], "dopant_density_in_1e14_per_cm2": 1.69, "segregation_energy_eV": {"from the interior of Si": {"r2SCAN": -0.95, "HSE06": -1.0}, "from the interior of SiO₂": {"r2SCAN": null, "HSE06": null}}, "potential_step_eV": {"r2SCAN": -0.01, "HSE06": -0.02}, "lowest_site_at_the_interface": {"relaxed_in": "r2SCAN", "place": "the first atomic layer of Si", "sort": "in place of Si", "height_over_the_boundary_A": -1.1, "neighbours": "2 Si at 2.36 to 2.39 Å", "replaces_atom": 100, "moved_off_that_site_A": 0.9, "an_atom_beside_it_bonds_to_one_beside_its_copy_in_the_next_cell": true, "largest_move_of_another_atom_A": 1.2}, "partition_energy_eV": {"inside SiO₂ less inside Si": {"r2SCAN": null, "HSE06": null}}, "at_a_lower_density_in_r2SCAN": {"dopant_density_in_1e14_per_cm2": 0.42, "segregation_energy_eV": {"from the interior of Si": -0.8, "from the interior of SiO₂": null}, "potential_step_eV": -0.01, "neighbours_at_the_interface": "2 Si at 2.30 to 2.35 Å"}, "over_all_sorts_of_site_in_r2SCAN": {"lowest_sort": {"at the interface": "in place of O", "inside Si": "in place of Si"}, "segregation_energy_eV": {"from the interior of Si": -2.01}, "potential_step_eV": -0.03}, "sites": [{"relaxed_in": "r2SCAN", "place": "the interior of Si", "sort": "in place of Si", "height_over_the_boundary_A": -14.7, "neighbours": "4 Si at 2.56 to 2.57 Å", "replaces_atom": 42, "counts_as_the_interface": false, "energy_eV": {"r2SCAN": 0.95, "HSE06": 1.0}}, {"relaxed_in": "r2SCAN", "place": "the sixth atomic layer of Si", "sort": "in place of Si", "height_over_the_boundary_A": -7.9, "neighbours": "4 Si at 2.53 to 2.59 Å", "replaces_atom": 24, "counts_as_the_interface": false, "energy_eV": {"r2SCAN": 1.0}, "raises_the_upper_ends_levels_against_the_lowers_by_eV": {"r2SCAN": -0.17}}, {"relaxed_in": "r2SCAN", "place": "the third atomic layer of Si", "sort": "in place of Si", "height_over_the_boundary_A": -4.0, "neighbours": "2 Si at 2.34 to 2.36 Å", "replaces_atom": 9, "an_atom_beside_it_bonds_to_one_beside_its_copy_in_the_next_cell": true, "largest_move_of_another_atom_A": 0.9, "counts_as_the_interface": true, "energy_eV": {"r2SCAN": 0.72}, "potential_step_eV": {"r2SCAN": null}}, {"relaxed_in": "r2SCAN", "place": "the second atomic layer of Si", "sort": "in place of Si", "height_over_the_boundary_A": -2.6, "neighbours": "3 Si at 2.42 to 2.50 Å", "replaces_atom": 7, "counts_as_the_interface": true, "energy_eV": {"r2SCAN": 0.74}, "potential_step_eV": {"r2SCAN": 0.0}}, {"relaxed_in": "r2SCAN", "place": "the second atomic layer of Si", "sort": "in place of Si", "height_over_the_boundary_A": -2.3, "neighbours": "2 Si at 2.32 to 2.33 Å", "replaces_atom": 6, "an_atom_beside_it_bonds_to_one_beside_its_copy_in_the_next_cell": true, "largest_move_of_another_atom_A": 0.9, "counts_as_the_interface": true, "energy_eV": {"r2SCAN": 0.28}, "potential_step_eV": {"r2SCAN": null}}, {"relaxed_in": "r2SCAN", "place": "the second atomic layer of Si", "sort": "in place of Si", "height_over_the_boundary_A": -2.2, "neighbours": "2 Si at 2.34 Å", "replaces_atom": 8, "an_atom_beside_it_bonds_to_one_beside_its_copy_in_the_next_cell": true, "largest_move_of_another_atom_A": 0.9, "counts_as_the_interface": true, "energy_eV": {"r2SCAN": 0.18}, "potential_step_eV": {"r2SCAN": null}}, {"relaxed_in": "r2SCAN", "place": "the first atomic layer of Si", "sort": "in place of Si", "height_over_the_boundary_A": -1.1, "neighbours": "2 Si at 2.36 to 2.39 Å", "replaces_atom": 100, "moved_off_that_site_A": 0.9, "an_atom_beside_it_bonds_to_one_beside_its_copy_in_the_next_cell": true, "largest_move_of_another_atom_A": 1.2, "counts_as_the_interface": true, "energy_eV": {"r2SCAN": 0.0, "HSE06": 0.0}, "potential_step_eV": {"r2SCAN": -0.01, "HSE06": -0.02}}, {"relaxed_in": "r2SCAN", "place": "the second atomic layer of Si", "sort": "in place of Si", "height_over_the_boundary_A": -0.8, "neighbours": "2 Si at 2.27 to 2.34 Å", "replaces_atom": 108, "moved_off_that_site_A": 0.5, "an_atom_beside_it_bonds_to_one_beside_its_copy_in_the_next_cell": true, "largest_move_of_another_atom_A": 0.9, "counts_as_the_interface": true, "energy_eV": {"r2SCAN": 0.23}, "potential_step_eV": {"r2SCAN": null}}, {"relaxed_in": "r2SCAN", "place": "the interface", "sort": "in place of O", "height_over_the_boundary_A": 0.1, "neighbours": "2 Si at 2.24 to 2.25 Å", "replaces_atom": 162, "moved_off_that_site_A": 0.8, "largest_move_of_another_atom_A": 0.6, "counts_as_the_interface": true, "energy_eV": {"r2SCAN": -1.02}, "potential_step_eV": {"r2SCAN": -0.03}}, {"relaxed_in": "r2SCAN", "place": "the interface", "sort": "in place of O", "height_over_the_boundary_A": 1.8, "neighbours": "2 Si at 2.24 to 2.26 Å", "replaces_atom": 126, "moved_off_that_site_A": 0.8, "counts_as_the_interface": true, "energy_eV": {"r2SCAN": -1.06, "HSE06": -1.11}, "potential_step_eV": {"r2SCAN": -0.03, "HSE06": -0.03}}, {"relaxed_in": "r2SCAN", "place": "the interior of SiO₂", "sort": "in place of Si", "height_over_the_boundary_A": 6.2, "neighbours": "4 O at 1.74 to 1.96 Å", "replaces_atom": 3, "moved_off_that_site_A": 0.5, "largest_move_of_another_atom_A": 1.0, "counts_as_the_interface": false, "energy_eV": {"r2SCAN": 8.11, "HSE06": 7.95}, "raises_the_upper_ends_levels_against_the_lowers_by_eV": {"r2SCAN": 0.14}}, {"relaxed_in": "r2SCAN", "place": "the interior of SiO₂", "sort": "in place of O", "height_over_the_boundary_A": 6.6, "neighbours": "2 Si at 2.23 to 2.25 Å", "replaces_atom": 129, "moved_off_that_site_A": 1.0, "counts_as_the_interface": false, "energy_eV": {"r2SCAN": -0.86}}, {"relaxed_in": "r2SCAN", "place": "the interior of SiO₂", "sort": "in place of O", "height_over_the_boundary_A": 8.2, "neighbours": "2 Si at 2.25 Å", "replaces_atom": 136, "moved_off_that_site_A": 0.9, "counts_as_the_interface": false, "energy_eV": {"r2SCAN": -0.72}}], "change_in_an_electrons_potential_energy": {"about": "In r²SCAN, with the dopant on that lowest site: the median over the other atoms in slices of 4 Å, against the deep atoms of Si.", "height_over_the_boundary_A": [-29, -26, -22, -17, -13, -10, -7, -2, 2, 6, 10, 14], "eV": [0.0, 0.0, 0.0, 0.0, 0.0, -0.01, -0.01, -0.12, -0.05, -0.04, -0.01, 0.0]}, "why_null": ["For r²SCAN's segregation energy from SiO₂, HSE06's segregation energy from SiO₂, r²SCAN's partition energy, HSE06's partition energy and the lower density's energy from SiO₂: such values for the interior of SiO₂ missed measurements by 2.5 eV or more, so the calculated energies in the oxide are given only in sites.", "For a shift in sites: a site's form may exist only in a dense sheet, and no wider cell bore it out."], "structures": {"about": "Cartesian positions in Å, both relaxed in r²SCAN. The doped one has the lowest site at the interface, and began from PET-MAD's relaxed structure. Atoms count from 1.", "cell": [[7.6995, 0.0, 0.0], [0.0, 7.6995, 0.0], [0.0, 0.0, 59.8779]], "boundary_z": 37.13, "held_atoms": [81, 82, 83, 84, 85, 86, 87, 88, 89, 90, 91, 92, 93, 94, 95, 96, 101, 103, 118, 119, 120, 121, 125, 127, 134, 141, 150, 156, 159], "clean": ["Si 2.568 6.388 47.371", "Si 4.030 1.431 51.737", "Si 6.597 5.967 43.542", "Si 6.561 5.600 51.780", "Si 5.787 2.005 34.659", "Si 5.857 5.680 34.618", "Si 1.823 2.038 34.635", "Si 1.973 5.717 34.680", "Si 5.777 3.834 33.173", "Si 5.808 0.004 33.382", "Si 1.896 0.014 33.392", "Si 1.933 3.883 33.189", "Si 3.851 3.862 31.847", "Si 3.850 0.024 32.026", "Si 0.005 7.698 31.972", "Si 0.009 3.863 31.849", "Si 3.856 1.898 30.569", "Si 3.845 5.834 30.579", "Si 0.018 1.902 30.561", "Si 7.693 5.812 30.549", "Si 5.783 1.913 29.209", "Si 5.764 5.813 29.202", "Si 1.937 1.907 29.198", "Si 1.928 5.809 29.204", "Si 5.772 3.861 27.868", "Si 5.777 0.014 27.820", "Si 1.929 0.007 27.816", "Si 1.933 3.859 27.865", "Si 3.853 3.858 26.494", "Si 3.854 0.010 26.463", "Si 0.002 0.010 26.465", "Si 0.002 3.861 26.503", "Si 3.851 1.941 25.117", "Si 3.854 5.776 25.119", "Si 0.001 1.944 25.123", "Si 0.002 5.775 25.122", "Si 5.777 1.939 23.759", "Si 5.778 5.777 23.758", "Si 1.925 1.939 23.759", "Si 1.927 5.778 23.760", "Si 5.777 3.857 22.392", "Si 5.778 0.008 22.403", "Si 1.926 0.008 22.404", "Si 1.927 3.858 22.393", "Si 3.852 3.857 21.034", "Si 3.852 0.007 21.042", "Si 0.002 0.007 21.040", "Si 0.002 3.857 21.033", "Si 3.852 1.929 19.677", "Si 3.851 5.783 19.677", "Si 0.002 1.930 19.676", "Si 0.002 5.783 19.676", "Si 5.776 1.929 18.315", "Si 5.776 5.781 18.315", "Si 1.927 1.929 18.315", "Si 1.927 5.781 18.315", "Si 5.776 3.855 16.956", "Si 5.776 0.005 16.953", "Si 1.927 0.005 16.953", "Si 1.927 3.855 16.956", "Si 3.851 3.854 15.594", "Si 3.851 0.004 15.593", "Si 0.001 0.004 15.593", "Si 0.001 3.854 15.595", "Si 3.851 1.929 14.233", "Si 3.851 5.778 14.233", "Si 0.001 1.929 14.233", "Si 0.001 5.778 14.233", "Si 5.776 1.928 12.872", "Si 5.776 5.777 12.872", "Si 1.926 1.928 12.872", "Si 1.926 5.777 12.872", "Si 5.775 3.852 11.512", "Si 5.775 0.002 11.512", "Si 1.926 0.002 11.512", "Si 1.926 3.852 11.512", "Si 3.850 3.850 10.153", "Si 3.850 0.000 10.153", "Si 0.001 0.000 10.153", "Si 0.001 3.850 10.153", "Si 3.850 1.925 8.796", "Si 3.850 5.775 8.796", "Si 0.000 1.925 8.796", "Si 0.000 5.775 8.796", "Si 5.775 1.925 7.435", "Si 5.775 5.775 7.435", "Si 1.925 1.925 7.435", "Si 1.925 5.775 7.435", "H 5.775 0.771 6.500", "H 5.775 3.079 6.500", "H 5.775 6.929 6.500", "H 5.775 4.621 6.500", "H 1.925 3.079 6.500", "H 1.925 0.771 6.500", "H 1.925 4.621 6.500", "H 1.925 6.929 6.500", "Si 0.177 2.586 46.601", "Si 3.782 2.265 35.870", "Si 1.968 2.787 40.351", "Si 0.054 5.089 35.896", "Si 3.562 6.149 51.914", "Si 5.222 1.011 42.719", "Si 6.892 2.528 52.227", "Si 1.234 5.495 49.870", "Si 0.532 6.769 38.531", "Si 7.414 2.028 38.225", "Si 2.135 0.528 42.471", "Si 7.648 2.681 35.967", "Si 1.035 5.633 41.309", "Si 4.875 1.760 39.806", "Si 5.565 3.366 44.715", "Si 3.322 1.233 48.821", "Si 3.211 3.492 46.707", "Si 3.588 7.570 38.010", "Si 0.654 2.492 49.526", "Si 0.760 7.583 45.197", "Si 3.961 5.340 35.943", "H 6.819 6.610 52.815", "H 3.142 5.327 53.054", "H 0.042 1.942 53.266", "H 2.922 2.355 52.011", "O 1.807 4.256 40.994", "O 3.630 0.902 42.907", "O 3.693 2.490 47.881", "O 3.697 7.689 52.402", "O 5.963 2.483 38.836", "O 7.405 2.079 50.753", "O 7.341 6.458 44.896", "O 5.580 4.763 43.894", "O 7.361 0.404 38.304", "O 3.516 2.643 39.888", "O 1.212 0.543 43.791", "O 2.082 7.198 38.421", "O 7.496 5.895 50.487", "O 1.323 6.080 48.367", "O 2.015 6.887 45.939", "O 6.767 3.418 45.792", "O 3.627 1.186 37.077", "O 0.258 6.149 39.990", "O 1.409 3.886 49.855", "O 2.456 6.091 50.737", "O 4.260 1.256 50.134", "O 0.161 1.038 46.144", "O 1.773 1.347 49.299", "O 3.419 5.029 47.173", "O 0.106 5.670 37.434", "O 1.650 3.222 46.357", "O 7.663 5.383 42.481", "O 4.461 0.262 39.309", "O 5.377 2.005 52.412", "O 2.099 6.760 41.785", "O 1.592 1.641 41.432", "O 5.844 7.239 42.902", "O 5.568 1.587 41.251", "O 5.809 2.067 43.785", "O 6.939 4.140 52.375", "O 3.506 7.542 48.014", "O 4.115 3.218 45.406", "O 4.997 5.633 51.344", "O 0.955 2.624 39.094", "O 4.197 6.286 37.255", "O 3.854 3.791 36.489", "O 7.491 2.657 48.172"], "doped": ["Si 2.582 6.390 47.377", "Si 4.032 1.430 51.739", "Si 6.673 5.896 43.487", "Si 6.561 5.600 51.780", "Si 5.484 2.088 34.639", "Si 5.197 5.662 34.323", "Si 1.647 2.132 34.651", "Si 2.708 5.798 34.470", "Si 5.619 3.805 33.018", "Si 5.667 0.068 33.344", "Si 1.903 0.093 33.393", "Si 1.935 3.944 33.192", "Si 3.728 3.818 31.687", "Si 3.772 0.104 31.911", "Si -0.050 7.721 32.023", "Si -0.034 3.928 31.877", "Si 3.781 1.899 30.399", "Si 3.753 5.858 30.521", "Si -0.014 1.938 30.591", "Si 7.618 5.858 30.548", "Si 5.775 1.941 29.167", "Si 5.700 5.842 29.177", "Si 1.833 1.917 29.116", "Si 1.835 5.839 29.159", "Si 5.733 3.891 27.830", "Si 5.738 0.036 27.781", "Si 1.843 0.017 27.747", "Si 1.854 3.888 27.815", "Si 3.799 3.879 26.467", "Si 3.800 0.034 26.432", "Si -0.065 0.017 26.390", "Si -0.058 3.889 26.439", "Si 3.800 1.963 25.081", "Si 3.808 5.796 25.084", "Si -0.055 1.964 25.068", "Si -0.052 5.790 25.048", "Si 5.722 1.957 23.709", "Si 5.721 5.791 23.701", "Si 1.878 1.957 23.715", "Si 1.888 5.794 23.711", "Si 5.728 3.871 22.337", "Si 5.730 0.025 22.352", "Si 1.887 0.026 22.356", "Si 1.888 3.873 22.344", "Si 3.809 3.868 20.977", "Si 3.810 0.022 20.987", "Si -0.038 0.021 20.994", "Si -0.038 3.870 20.986", "Si 3.816 1.941 19.620", "Si 3.816 5.796 19.623", "Si -0.032 1.942 19.627", "Si -0.033 5.796 19.627", "Si 5.746 1.939 18.263", "Si 5.744 5.792 18.264", "Si 1.892 1.939 18.261", "Si 1.893 5.792 18.263", "Si 5.751 3.865 16.903", "Si 5.751 0.014 16.900", "Si 1.899 0.014 16.899", "Si 1.899 3.865 16.902", "Si 3.827 3.861 15.542", "Si 3.827 0.011 15.540", "Si -0.023 0.011 15.538", "Si -0.023 3.861 15.540", "Si 3.833 1.936 14.179", "Si 3.833 5.784 14.179", "Si -0.017 1.936 14.178", "Si -0.017 5.784 14.177", "Si 5.759 1.932 12.817", "Si 5.759 5.781 12.817", "Si 1.910 1.932 12.817", "Si 1.910 5.781 12.817", "Si 5.765 3.855 11.456", "Si 5.765 0.006 11.456", "Si 1.916 0.006 11.457", "Si 1.916 3.856 11.456", "Si 3.842 3.851 10.096", "Si 3.842 0.001 10.096", "Si -0.008 0.001 10.096", "Si -0.008 3.851 10.096", "Si 3.850 1.925 8.738", "Si 3.850 5.775 8.738", "Si 0.000 1.925 8.738", "Si 0.000 5.775 8.738", "Si 5.775 1.925 7.376", "Si 5.775 5.775 7.376", "Si 1.925 1.925 7.376", "Si 1.925 5.775 7.376", "H 5.775 0.771 6.442", "H 5.775 3.079 6.442", "H 5.775 6.929 6.442", "H 5.775 4.621 6.442", "H 1.925 3.079 6.442", "H 1.925 0.771 6.442", "H 1.925 4.621 6.442", "H 1.925 6.929 6.442", "Si 0.198 2.539 46.595", "Si 3.515 2.367 36.011", "Si 2.112 2.737 40.268", "Se -1.010 5.070 36.059", "Si 3.562 6.149 51.914", "Si 5.301 0.968 42.749", "Si 6.892 2.528 52.227", "Si 1.233 5.500 49.864", "Si 0.972 6.875 38.617", "Si 7.582 1.999 38.128", "Si 2.193 0.505 42.426", "Si 7.343 2.779 35.880", "Si 1.093 5.582 41.253", "Si 5.114 1.774 39.865", "Si 5.596 3.336 44.738", "Si 3.345 1.226 48.832", "Si 3.224 3.480 46.715", "Si 3.743 7.675 38.180", "Si 0.665 2.477 49.529", "Si 0.824 7.572 45.149", "Si 2.778 5.334 36.735", "H 6.819 6.610 52.815", "H 3.142 5.327 53.054", "H 0.042 1.942 53.266", "H 2.922 2.355 52.011", "O 1.891 4.228 40.872", "O 3.703 0.851 42.833", "O 3.718 2.476 47.882", "O 3.697 7.689 52.402", "O 6.231 2.468 38.920", "O 7.405 2.079 50.753", "O 7.469 6.394 44.809", "O 5.652 4.705 43.870", "O 7.699 0.348 38.036", "O 3.696 2.574 39.900", "O 1.291 0.568 43.765", "O 2.356 7.624 39.005", "O 7.496 5.895 50.487", "O 1.323 6.098 48.364", "O 2.069 6.906 45.935", "O 6.788 3.406 45.821", "O 3.690 1.180 37.108", "O 0.349 6.191 39.937", "O 1.398 3.889 49.831", "O 2.456 6.091 50.737", "O 4.286 1.255 50.140", "O 0.167 1.005 46.090", "O 1.803 1.346 49.329", "O 3.411 5.016 47.194", "O 1.419 5.679 37.594", "O 1.671 3.178 46.359", "O 7.682 5.286 42.380", "O 4.885 0.278 39.264", "O 5.377 2.005 52.412", "O 2.122 6.705 41.815", "O 1.678 1.626 41.374", "O 5.914 7.188 42.888", "O 5.736 1.620 41.337", "O 5.827 1.987 43.879", "O 6.939 4.140 52.375", "O 3.527 7.531 48.033", "O 4.134 3.240 45.411", "O 4.997 5.633 51.344", "O 1.173 2.573 38.946", "O 3.945 6.265 37.420", "O 3.282 3.782 36.837", "O 7.511 2.585 48.165"]}, "notes_on_the_results": {"warnings": ["At the interface r²SCAN puts Se 1.06 eV lower in place of O, so the main values aren't those of its lowest site.", "On one or more of the main sites, an atom beside Se bonds to one beside its copy in the next cell. A lone dopant may not be able to take that form, so any values at the lower density are the better guide."]}, "run_times": ["r²SCAN relaxation in our DFT code, 64 runs (163 atoms): 84 to 624 s each on 16 vCPUs (AMD EPYC).", "search of the dopant's sites with the learned potential PET-MAD (163 atoms): 489 s on 16 vCPUs (Intel Xeon).", "r²SCAN single point in our DFT code, 29 runs (2 to 163 atoms): 4 to 384 s each on 16 vCPUs (AMD EPYC).", "HSE06 single point in our DFT code, 5 runs (163 atoms): 118 to 165 s each on 32 vCPUs (AMD EPYC).", "HSE06 single point in our DFT code, 7 runs (2 to 163 atoms): 7 to 142 s each on 16 vCPUs (AMD EPYC).", "r²SCAN relaxation in our DFT code, 5 runs (652 atoms): 544 to 4,028 s each on 60 vCPUs (AMD EPYC, Intel Xeon).", "r²SCAN single point in our DFT code, 5 runs (652 atoms): 261 to 557 s each on 32 vCPUs (AMD EPYC).", "r²SCAN band edges of a bulk crystal in our DFT code, 2 runs (2 atoms): 4 to 5 s each on 16 vCPUs (AMD EPYC).", "HSE06 band edges of a bulk crystal in our DFT code (2 atoms): 6 s on 16 vCPUs (AMD EPYC)."]}